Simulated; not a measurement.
{"defect": "a vacancy of O", "place": "1.5 Å into the amorphous SiO₂ from interface 2, Si(001) under SiO₂", "stack": "SiO₂ on Si(001)", "series": ["the O vacancy in a stack of SiO₂ on Si(001), by its depth at interface 2, Si(001) under SiO₂"], "model": "The clean cell has 258 atoms and is 12.2 × 12.2 Å in the plane. It repeats 18 Å of Si and 12 Å of amorphous SiO₂, with no vacuum. In the plane the Si has r²SCAN's lattice constant (a = 5.444 Å). The film is one small, fully bonded network of about 2.3 g/cm³, which stands in for the glass. The channel's atoms with one, two and three bonds to O number 2, 6 and 2 at interface 1, and 4, 5 and 2 at interface 2. The cell is one of 48 networks that were annealed by switching bonds under a model of springs, with six H atoms on chosen sorts of site. The learned potential PET-MAD relaxed the lowest, and r²SCAN chose among eight for a low energy, a clean gap, a small field in the channel and a usual density. The cell was aged until 47 anneals and pushes with PET-MAD proposed nothing that r²SCAN put 0.01 eV lower. r²SCAN then relaxed its atoms and its period. A real interface has many local structures, and this is only one.", "method": "Plane-wave PAW DFT in our DFT code, with waves that fade out about a cutoff of 510 eV and end at 561, the one k-point (¼, ¼, ¼) and 0.01 eV of Gaussian smearing. The meta-GGA r²SCAN and the screened hybrid HSE06 each relaxed all the atoms, at a fixed lattice. The learned potential PET-MAD, which knows no charge, relaxed 48 starts near this site and proposed 16 forms. Rough neutral single points, and then the relaxed states' orbitals, suggested which charges could be stable with the Fermi level between about -1.6 and 2.7 eV on HSE06's scale below. No charge past ±4 was tried, nor past ±2 in a cell that differs from the clean one only by an O atom or an added H. r²SCAN relaxed the likeliest forms, and some that were built by rule, with the charge +2, +1 or 0. In each charge that it held, it also relaxed any new form among the lowest two that another learned potential found from those forms and 32 or more distortions. That search had two rounds, whose starts and forms are counted together, repeats included. The second had more and other distortions, and handed up to twice as many forms to r²SCAN. HSE06 relaxed the lowest of them and further starts, with the charge 0. Each charge's lowest state was then solved again, in every functional, with a free spin and a search for lower electronic states. A charge counts only if it stays at the defect. Its periodic images are removed by this study's own solution of Komsa and Pasquarello's model, with a Gaussian charge and a fitted dipole between layers of calculated permittivity, lined up at the far atoms. As a check, HSE06 relaxed each state again in a cell of twice the area, without that search. A layer's band edges are calculated apart, in the same functional on a k-mesh, and lined up by the potential at its inner atoms. They are the bulk material's, and lack a thin layer's confinement, though a monolayer's are those of the lone sheet. A crystal's have r²SCAN's shift from spin–orbit coupling, which nothing else has, and a glass's lie in the tails of its bands. No energy has vibrations or temperature.", "known_errors": "Against 10 measured levels of dangling bonds at Si and SiC under SiO₂, HSE06 was 0.58 eV off on average (28% of the gap). That failed our check, as it did no better between like cases than predicting no change. On Si its +1/0 levels were on average 0.31 eV too low (28%), and its 0/−1 levels 0.13 eV too high (12%). On SiC those of a C adatom over a second-layer C, which may not be the measured centre, were 2.01 eV too high (62%). Against 46 measured levels of main-group defects in bulk crystals, placed in the middle of such stacks' channels, HSE06 gave a value for 43, and was 0.13 eV off on average (7% of the gap). That missed our marks, but beat predicting no change between like cases. Against 24 measured levels of transition metals placed likewise, HSE06 was 0.18 eV off on average (13% of the gap). That passed our check. Against 9 measured levels in insulators, which are less surely assigned, HSE06 gave a value for 7, and was 0.54 eV off on average (8% of the insulator's calculated gap), mostly too low. That missed our marks, but beat predicting no change between like cases. Against 36 measured valence offsets at insulators, HSE06 was 0.73 eV off on average (36% of their size), mostly too low. That missed our marks, but beat predicting no change between like cases. HSE06's isotropic hyperfine couplings were a median of 22% from 9 measured ones. That missed our marks, but beat predicting no change between like cases. This stack's HSE06 barrier for holes from Si into amorphous SiO₂, as a mean over its interfaces, is 0.74 eV (17%) under the median of 4 laboratories' measurements. This stack's HSE06 barrier for electrons from the valence edge of Si into amorphous SiO₂, as a mean over its interfaces, is 0.49 eV (12%) under the median of 2 laboratories' measurements. A 4×4 k-mesh moved r²SCAN's formation energies of seven defects by up to 0.03 eV (about 1%) in a stack on Si that is 12 Å wide, and a Si vacancy's by 0.18 eV (about 5%) in one of 11 Å. The search for forms had one round unless the method says two, and it can miss a lower one, above all in a glass. After one round, a harder search put some charge over 0.1 eV lower in r²SCAN in 18 of 70 random defects, by 0.55 eV on average (19% of those formation energies) and up to 1.3. After two, a third round did so in 8 of 50 others, by 0.47 eV on average (23% of those formation energies) and up to 1.0. A state with fewer than two unpaired electrons had our DFT code's light search for lower electronic states, and its standard one lowered none of 180 such states. In 139 defects, VASP's r²SCAN levels on the same structures differed by 0.02 eV on average (0.8% of the first layer's HSE06 gap).", "notes": ["Other charges were tried only in r²SCAN, which gave none that HSE06 took up. This cell can't show a shallow level.", "The defect may have further levels in its own layer's wider gap, since a charge whose orbital lies in the bands of Si can't be kept on it here."], "conventions": "Edges, levels and orbitals count from each functional's own valence edge of Si, where that layer comes nearest to the defect. A formation energy has the Fermi level there, and exchanges atoms with O₂ molecules. Atoms keep their numbers in the clean stack. The near atoms' places count from the defect's centre, with z across the layers. Each is at its periodic image nearest that, so a bond may cross the cell's edge. An IAO charge is an atom's charge in our DFT code's intrinsic atomic orbitals.", "the_site_in_the_clean_stack_in_HSE06": {"atoms": [{"atom": "O235", "bonds_angstrom": ["Si 1.615", "Si 1.623"], "bond_angles_degrees": [130.5], "iao_charge": -0.91}], "distances_between_its_neighbours_angstrom": [2.94]}, "band_edges_eV": {"HSE06": {"Si": {"valence": 0.0, "conduction": 1.13}, "amorphous SiO₂": {"valence": -3.84, "conduction": 3.64}}, "HISS": {"Si": {"valence": 0.0, "conduction": 1.41}, "amorphous SiO₂": {"valence": -4.35, "conduction": 4.19}}, "TASK": {"Si": {"valence": 0.0, "conduction": 1.0}, "amorphous SiO₂": {"valence": -3.63, "conduction": 4.87}}, "r²SCAN": {"Si": {"valence": 0.0, "conduction": 0.76}, "amorphous SiO₂": {"valence": -3.24, "conduction": 3.12}}, "G₀W₀ from HSE06, in the bulk crystal, on HSE06's scale, with no like correction to the defect's levels": {"known_error": "G₀W₀'s edges aren't shown to be better than the hybrids'. It has no vertex terms or vibrations, its gap of Si is 1.41 eV, or 26% over the 1.12 measured at room temperature, and a start from r²SCAN made seven crystals' gaps 6 to 15% narrower.", "Si": {"valence": -0.55, "conduction": 0.86}}}, "lowest held charges as the Fermi level rises through the gap of Si": {"HSE06": ["0"], "HISS": ["0"], "TASK": ["0"], "r²SCAN": ["0"]}, "charge_states": [{"charge": "0", "formation_energy_eV": {"HSE06": 5.22, "HISS": 5.62, "r²SCAN": 5.36}, "in_HSE06": {"net_spin_moment_mu_B": 0, "atoms": [{"atom": "Si160", "bonds_angstrom": {"O205": 1.618, "O191": 1.63, "O228": 1.631, "Si8": 2.402}, "bond_angles_degrees": [93.7, 103.1, 106.4, 108.1, 108.2, 134.9], "iao_charge": 1.43, "iao_charge_in_the_clean_stack": 1.84}, {"atom": "Si8", "bonds_angstrom": {"O134": 1.622, "O135": 1.629, "Si160": 2.402, "Si7": 2.43}, "bond_angles_degrees": [98.7, 101.2, 109.9, 111.1, 111.5, 124.5], "iao_charge": 0.96, "iao_charge_in_the_clean_stack": 1.45}], "distances_across_the_defect_angstrom": {"Si160–Si8": 2.4}, "new_bonds_angstrom": {"Si8–Si160": 2.4}, "largest_move_of_a_host_atom_angstrom": {"within 5 Å": 0.38, "beyond": 0.19}, "included_correction_for_periodic_images_eV": 0.0, "near_atoms_angstrom": {"Si160": [-0.87, 0.32, -0.9], "Si8": [-0.35, -0.27, 1.37], "O228": [0.0, 0.84, -2.18], "O135": [0.77, -1.36, 1.81], "O191": [-1.74, -0.95, -1.42], "O134": [0.12, 1.03, 2.23], "O205": [-1.9, 1.49, -0.47], "O179": [0.3, -2.33, -2.21], "Si170": [-1.22, -2.46, -1.7], "Si7": [-2.55, -1.03, 2.07], "O224": [2.64, -1.01, -2.05], "O209": [-1.16, -3.3, -0.33], "Si174": [-2.0, 3.0, 0.08], "O188": [-0.75, 3.46, 0.99], "H136": [-3.4, -1.25, 0.87], "Si175": [0.58, 1.34, -3.6], "Si154": [1.88, -2.38, -2.52]}}, "change of HSE06's formation energy in a cell of twice the area, eV": 0.0, "higher_forms_without_the_electronic_search": {"r²SCAN": [{"eV_higher": 0.75, "net_spin_moment_mu_B": 0, "new_bonds_angstrom": {"Si8–Si19": 2.41, "Si8–Si160": 2.43, "Si30–O134": 1.66}, "broken_bonds_angstrom": {"Si8–O134": 3.21, "Si19–Si30": 3.01}}]}}], "to_add_to_HSE06's_formation_energies_eV": {"with O from amorphous SiO₂ that is in equilibrium with the element Si": -4.29}, "charges_tried_and_not_held": {"r²SCAN": {"+2": "a hole lay in the stack's own filled states, wholly or in part", "+1": "a hole lay in the stack's own filled states, wholly or in part"}}, "agreement_of_the_functionals": {"formation_energies_of_one_sign": "1 of 1"}, "run_times": ["r²SCAN relaxation in our DFT code, 10 runs (257 to 258 atoms): 66 to 402 s each on 16 vCPUs (AMD EPYC, Intel Xeon).", "search of the defect's forms with the learned potential PET-MAD, 2 runs (257 atoms): 349 to 424 s each on 16 vCPUs (AMD EPYC, Intel Xeon).", "r²SCAN single point with a search for lower states in our DFT code, 2 runs (257 to 258 atoms): 119 to 145 s each on 16 vCPUs (AMD EPYC).", "r²SCAN rough single points on the proposed forms in our DFT code, 4 runs (257 atoms): 73 to 153 s each on 16 vCPUs (AMD EPYC, Intel Xeon).", "relaxations with a learned potential, and not DFT, 2 runs (257 atoms): 5 to 11 s each on one shared H100.", "HSE06 relaxation in our DFT code (258 atoms): 20 s on one H100.", "HSE06 single point with a search for lower states in our DFT code, 2 runs (257 to 258 atoms): 34 to 36 s each on one H200.", "HSE06 relaxation in our DFT code, 3 runs (257 to 516 atoms): 19 to 45 s each on one H200.", "HISS single point with a search for lower states in our DFT code, 2 runs (257 to 258 atoms): 47 to 60 s each on one H200.", "TASK single point with a search for lower states in our DFT code, 2 runs (257 to 258 atoms): 103 to 329 s each on 16 vCPUs (AMD EPYC, Intel Xeon)."]}